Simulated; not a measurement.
{"formula": "SrMnO3", "space_group": "C2/c", "property": "magnetocrystalline anisotropy and orbital moments", "method": {"name": "r²SCAN with spin–orbit coupling, in the projected form, by second variation, without the spins' canting", "program": "dft", "known_error": "On insulators with first-row d³ or high-spin d⁵ ions in our tests, it missed the measured anisotropy by up to 0.35 meV per magnetic atom. On eight of those in the DFT code, second variation missed by up to 0.13 meV, which was half of that crystal's measured value, and gave the wrong sign for one with a tiny anisotropy. r²SCAN has no unique form for spins that can tilt. On 60 random magnets with small cells, in the DFT code but with older PAW data and coarser k-meshes, the spin–orbit part in its multicollinear form, which we trust less, differed from the projected form's by a median of 21%, and had the other sign for 6."}, "notes": ["Spin–orbit coupling is added to the collinear state by second variation. In r²SCAN the spin moments within atomic spheres are Mn ±2.40 μB. This calculation leaves out the U, so its moments and gap differ from the ground state's. Without spin–orbit coupling, and on a rough k-mesh, the gap is about 2.7 eV.", "The anisotropy is for 0 K, and includes the dipolar energy. We haven't tested the orbital moments against measurements.", "The remaining notes are on the crystal's structure and ground state.", "In our tests on oxides, the gap in r²SCAN with a U missed measured ones by 0.5 eV on average, and was about as often too wide as too narrow.", "r²SCAN+U can choose the wrong magnetic order, or give one to a crystal that really has none."], "caution": "Some of these results are doubtful; see the notes after them.", "values": {"anisotropy_constant_MJ_per_m3": 0.0075, "anisotropy_energy_meV_per_magnetic_atom": 0.0029, "hard_axis": "[0.03 0 1]", "direction_is_clear_of_the_known_error": false, "orbital_moments_μB": {"spins along b": {"Mn": -0.011}, "spins along [1 0 0.14]": {"Mn": -0.011}}}, "structure": {"cell": {"a": 5.525, "b": 9.445, "c": 4.849, "beta": 99.3}, "sites": [["Sr", "4e", 0, 0.3323, 0.25], ["Mn", "4a", 0, 0, 0], ["O", "4e", 0, 0.8455, 0.25], ["O", "8f", 0.2318, 0.0771, 0.2963]], "relaxed_in": "r²SCAN+U (U = 1.7 eV on Mn)", "starting_structure": "a calculated one from the Alexandria database"}, "ground_state": {"method": "r²SCAN+U", "program": "dft", "energy_above_hull_meV_per_atom": 45, "magnetic_order": "antiferromagnetic"}, "notes_on_the_results": {"notes": ["In the calculated order, spins are opposed in all of the Mn–Mn pairs at 2.42 Å. The real crystal's pattern can be another.", "The easiest direction comes out as b. Spins along [1 0 0.14] cost 0.0029 meV per magnetic atom more, and along [0.03 0 1], the hardest, 0.1505. The barrier between the first two is K = 0.0075 MJ/m³. K is less than semilocal functionals usually miss by in an insulator, so which direction is easier isn't settled.", "In meV per magnetic atom, the energy along [1 0 0.14] less that along b is made of +0.0037 from spin–orbit coupling in second variation and −0.0008 from the dipolar fields between the atoms (without a sample's shape). Half the change in each element's spin–orbit energy is Sr +0.0001, Mn +0.0041, O −0.0005. That splits what two elements cause together equally between them, and would add up to the first part if second order were exact.", "Orbital moments are means over a site's atoms, projected on orthogonalised (Löwdin) atomic orbitals, in second variation, and positive where parallel to the atom's spin.", "The dipolar part is summed over the spin density of the run without spin–orbit coupling. It leaves out each atom's field on itself, taking an atom to be all the points that lie nearest to it. With touching spheres as the atoms, it would be −0.0007 meV per magnetic atom, in place of −0.0008.", "In its projected form, r²SCAN sees the spin density only along the direction that is being tested, so a tilt of the spins away from that direction has no exchange field. Symmetry lets the spins cant when they lie along some of these directions. The projected form leaves out the energy of that canting, which can exceed the whole anisotropy, and reverse its sign. Second variation in the multicollinear form, which includes canting but can also give an ion a false anisotropy, above all one of spin ½, would make the whole energy along [1 0 0.14] less that along b +0.0023 meV per magnetic atom, in place of +0.0029.", "The finest k-mesh has 320 points, with a smearing of 0.05 eV. The directions are compared by their free energies at that smearing. The PAW data and the cutoff, of 594 eV, are the defaults of the DFT code.", "The remaining notes are on the crystal's structure and ground state.", "The crystal lies 45 meV per atom above another structure of this formula, one from the Materials Project in space group C222_1."]}, "run_times": {"this_property": ["r²SCAN single point (20 atoms, 40 k-points, spin-polarised): 21 s on 4 vCPUs (Intel Xeon).", "NumPy and SciPy, dipolar sum over the spin density: 15 s on 4 vCPUs (Intel Xeon).", "r²SCAN single point with force-theorem magnetic anisotropy, continued from the converged state, 3 runs (20 atoms, 40 k-points, spin-polarised): from 81 s to 5.4 min (320-point k-mesh for the non-self-consistent bands) on 4 vCPUs (Intel Xeon), summing to 12 min.", "Together these used 48 vCPU-minutes."]}}